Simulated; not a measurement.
{"formula": "Ti6Zn7", "space_group": "R-3m", "property": "magnetic ground state among collinear orders", "method": {"name": "r²SCAN", "program": "dft", "known_error": "On metals with no moment on V to Ni or in an f shell in our tests, it told rightly whether a magnet has a net moment or is an antiferromagnet in 4 of 7, gave moments to 7 of 18 that have no magnetic order, and made weak magnets' moments several times too large. Its competing phases and elements may have used any of our builds. Put on one zero, their energies agreed within 0.13 meV per atom in nine of ten, but about one magnetic run in fifty ended in another state."}, "notes": ["The moments are spins alone, and a site's is that within a sphere whose radius is about 0.4 of its atom's shortest bond.", "A label such as Ti1 counts that element's sites, in the structure's order.", "r²SCAN can give a metal moments that are too large, or that the real one lacks, and can choose the wrong order."], "caution": "Some of these results are doubtful; see the notes after them.", "structure": {"cell": {"a": 4.999, "c": 27.272}, "sites": [["Ti", "6c", 0, 0, 0.1662], ["Ti", "6c", 0, 0, 0.3508], ["Ti", "6c", 0, 0, 0.4552], ["Zn", "3a", 0, 0, 0], ["Zn", "18h", 0.1647, 0.8353, 0.7428]], "relaxed_in": "r²SCAN", "starting_structure": "a calculated one from the Open Quantum Materials Database"}, "values": {"magnetic_order": "antiferromagnetic", "kind_of_order_is_decided_in_this_method": false, "net_moment_μB_per_formula_unit": 0.0, "site_moments_μB": {"Ti1": [0.19, -0.19], "Ti2": [1.11, -1.11], "Ti3": [0.34, -0.34]}, "list_of_orders": [{"order": "the ground state's order (spins opposed in all of the Ti3–Ti3 pairs at 2.47 Å, none of the Ti2–Ti3 pairs at 2.87 Å, all of the Ti1–Ti1 pairs at 2.88 Å, none of the Ti2–Ti2 pairs at 3.03 Å, all of the Ti1–Ti3 pairs at 3.13 Å, none at 3.14 Å and none of the Ti2–Ti2 pairs at 5.84 Å)", "energy_meV_per_magnetic_atom": -1.6}, {"order": "parallel spins", "energy_meV_per_magnetic_atom": 0}, {"order": "spins opposed in all of the Ti2–Ti3 pairs at 2.87 Å, none of the Ti1–Ti1 pairs at 2.88 Å, none of the Ti2–Ti2 pairs at 3.03 Å, all of the Ti1–Ti3 pairs at 3.13 Å, all at 3.14 Å and none of the Ti2–Ti2 pairs at 5.84 Å (0.2 to 1.2 μB on only 5/6 of the Ti)", "energy_meV_per_magnetic_atom": 81}]}, "ground_state": {"method": "r²SCAN", "program": "dft", "energy_above_hull_meV_per_atom": 17}, "notes_on_the_results": {"notes": ["By their coarse meshes of k-points, the list's energies can be several meV off.", "The magnetic order is undecided, since the lowest states are too close to rank with confidence. One of them has a net moment of 3.5 μB per formula unit, and the values are for another. Spins are parallel out to 7.69 Å, and opposed in all of the Ti2–Ti2 pairs at 8.14 Å and in none at 8.66 Å. That leaves out the Ti atoms with smaller moments. The spins form (001) layers 1.0 to 8.1 Å apart, two up and two down.", "This is the lowest state found from 18 collinear starts. The list's distances and energies, per magnetic atom, are from rougher runs with fewer k-points, on the structure relaxed from parallel spins. With the two compared states relaxed and with the full k-points, this state lies 2.9 meV per magnetic atom below parallel spins. The list leaves out further states, from +85 up. The atoms that count as magnetic here are 1/3 of the Ti."]}}